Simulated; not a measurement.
{"formula": "NiMnS3", "space_group": "R-3", "property": "magnetic moments under pressure", "method": {"name": "r²SCAN, from cells of slightly less and more volume with the shape and atoms relaxed, at 0 K", "program": "dft", "known_error": "In our tests of r²SCAN on three strongly magnetic metals, the net moment's fall with pressure was within 12% of the measured one in two of them, but three times too small in YFe₂, and in 29 crystals whose d ln m/d ln V was 1 or more, another meta-GGA found no magnetic order in half, and typically differed by a factor of two in the rest."}, "notes": ["The remaining notes are on the crystal's structure and ground state.", "r²SCAN can give a metal moments that are too large, or that the real one lacks, and can choose the wrong order."], "caution": "The crystal's structure or ground state is in some doubt; see the notes after the results.", "structure": {"cell": {"a": 5.868, "c": 15.9}, "sites": [["Ni", "6c", 0, 0, 0.1483], ["Mn", "6c", 0, 0, 0.3447], ["S", "18f", -0.0077, 0.3054, 0.7495]], "relaxed_in": "r²SCAN", "starting_structure": "a calculated one from the Alexandria database"}, "values": {"log_moment_slope_with_log_volume": 1.23, "hydrostatic_bulk_modulus_GPa": 92.0}, "ground_state": {"method": "r²SCAN", "program": "dft", "energy_above_hull_meV_per_atom": 75, "magnetic_order": "ferrimagnetic"}, "notes_on_the_results": {"notes": ["With 2% less and more volume (steps of 0.02 in ln V), and the shape and atoms relaxed, in the same magnetic order, the pressure changes by +1.92 and −1.76 GPa, which is a bulk modulus of 92.0 GPa. Each 1% of volume changes a by 0.32% and c by 0.36%.", "The integral of the spin density's size, which is 1.00 μB per atom, changes by −2.50% when squeezed and by +2.44% when stretched, so d ln m/d ln V is 1.23. The net moment doesn't change.", "The remaining notes are on the crystal's structure and ground state.", "The ground state's bands, in r²SCAN, touch or overlap only slightly, and that functional can close a real gap."]}, "run_times": {"this_property": ["r²SCAN relaxation in a fixed cell, 5 runs (10 atoms, 9×9×9 k-mesh, spin-polarised): from 17 s (1 step) to 43 s (4 steps) on 16 vCPUs (Intel Xeon), summing to 2.4 min."]}}